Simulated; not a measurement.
{"formula": "Bi2ZnO5", "space_group": "Pbca", "property": "orbital make-up of the electronic states", "method": {"name": "r²SCAN, with Löwdin's projections of the states", "program": "our DFT code", "known_error": "In our tests on 61 crystals, our DFT code and VASP agreed within 0.05 eV on a centre and 1 point on a share nine times in ten, but another choice of orbitals often changes a share by 10 to 60% of itself, and typically moves a centre by 0.1 eV, or by 0.3 for an early metal's d and 0.7 for a metal's p."}, "notes": ["Our DFT code projects the states on free atoms' orbitals, made orthogonal by Löwdin's method, and our own script averages over energy, so counts and shares are approximate.", "A shell's centre is the mean energy of the middle 80% of its filled states, over all its element's atoms, and its marks are the means around their 10% and 90% points. Its count includes its share of the bonds, so a formally empty shell has one too.", "What a shell has below the lowest energy that is counted, as in the 2s bands of N, O and F, is left out, so its count can be short.", "In our tests against measurement (in arXiv:1505.05245 and arXiv:2007.11150), r²SCAN put the d states of Zn and Cd 1.6 to 3.2 eV too high.", "Energies are from the valence-band top, and states are counted down to −12 eV, or −17 for Bi 6s and Zn 3d. A shell may have gaps between its marks, so its centre is a mean and needn't be a level. Weight in a distant band can pull a mark far out, and the centre too.", "The shares of the highest filled and the lowest empty state are means over any states that are degenerate with them. Those within 0.3 eV can differ, since a flatter band nearby can outweigh that state.", "The rest of the states lies in shells that aren't named, such as most elements' outer s, or in no orbital, as between the atoms. Most metals' empty p shells aren't projected on, so their neighbours' counts and shares take in part of that weight.", "These states are calculated without spin–orbit coupling, which would split Bi 6p.", "The remaining notes are on the crystal's structure and ground state.", "The gap of an oxide of Zn, Cd, In or tetravalent Sn in r²SCAN is often half the real one."], "caution": "The crystal's structure or ground state is in some doubt; see the notes after the results.", "values": {"filled_shells": {"Bi 6s": {"electrons_per_atom": 1.4, "centre_eV": -8.75, "lower_mark_eV": -10.1, "upper_mark_eV": -2.4}, "Bi 6p": {"electrons_per_atom": 1.2, "centre_eV": -3.9, "lower_mark_eV": -5.7, "upper_mark_eV": -1.6}, "Zn 3d": {"electrons_per_atom": 9.9, "centre_eV": -4.55, "lower_mark_eV": -5.5, "upper_mark_eV": -2.4}, "O 2p": {"electrons_per_atom": 5.0, "centre_eV": -2.58, "lower_mark_eV": -5.9, "upper_mark_eV": -0.8}}, "shares_within_0.3_eV_of_the_valence_band_top_percent": {"O 2p": 76, "Bi 6s": 12, "Bi 6p": 6, "Zn 3d": 4, "the rest": 2}, "shares_within_0.3_eV_of_the_conduction_band_bottom_percent": {"O 2p": 53, "Bi 6s": 24, "Bi 6p": 9, "Zn 3d": 1, "the rest": 13}, "shares_of_the_highest_filled_state_percent": {"O 2p": 76, "Bi 6s": 12, "Bi 6p": 5, "Zn 3d": 5, "the rest": 2}, "shares_of_the_lowest_empty_state_percent": {"O 2p": 49, "Bi 6s": 23, "Bi 6p": 12, "Zn 3d": 1, "the rest": 15}}, "structure": {"cell": {"a": 5.524, "b": 16.029, "c": 10.074}, "sites": [["Bi", "8c", 0.1137, 0.2497, 0.1361], ["Bi", "8c", 0.1118, 0.0631, 0.3828], ["Zn", "8c", 0.0533, 0.1007, 0.8588], ["O", "8c", 0.09, 0.5098, 0.2751], ["O", "8c", 0.0267, 0.6767, 0.1909], ["O", "8c", 0.184, 0.5524, 0.9837], ["O", "8c", 0.1771, 0.6367, 0.5061], ["O", "8c", 0.3142, 0.1733, 0.7749]], "relaxed_in": "r²SCAN", "starting_structure": "a calculated one from the Materials Project"}, "ground_state": {"method": "r²SCAN", "program": "our DFT code", "energy_above_hull_meV_per_atom": 33, "magnetic_order": "none"}, "notes_on_the_results": {"notes": ["The remaining notes are on the crystal's structure and ground state.", "The crystal's relaxation moved far from the starting structure.", "The ground state's band edges weren't searched for again with spin–orbit coupling, so its gap with that may be too wide."]}, "run_times": {"this_property": ["Our DFT code, r²SCAN single point with density of states (64 atoms, 54 k-points, 240-point k-mesh for the density of states): 7.9 min on 16 vCPUs (Intel Xeon)."]}}